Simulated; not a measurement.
{"formula": "C30H26MnN4O4S2", "space_group": "P-1", "property": "relaxed structure and formation energy", "method": {"name": "r²SCAN+rVV10", "program": "dft", "known_error": "On molecular and organic crystals with hydrogen in our tests, none with a Hubbard U, it put 14 formation energies 0.1 eV per atom below their measured enthalpies, and made volumes 5% too small, on average. Its competing phases and elements may have used any of our builds. Put on one zero, their energies agreed within 0.13 meV per atom in nine of ten, but about one magnetic run in fifty ended in another state."}, "notes": ["The hull is built from a list of measured and predicted phases of these elements, in the same method. Most of those were relaxed by a learned potential and then loosely by DFT, which in a few left the potential's cell as it was.", "In our tests the cohesive energies of 22 transition metals missed by 0.4 eV per atom on average, and a compound carries its elements' errors in proportion.", "The formation energy leaves out zero-point energy, which matters with so much hydrogen, and in our tests those of compounds rich in N–H bonds lay 0.06 to 0.19 eV per atom below their measured enthalpies.", "The cohesive energy is relative to free atoms, and not to free molecules.", "An organic compound can lie far above the hull and still keep, since its bonds change only over high barriers.", "The groups are judged by their atoms' distances, and leave out bonds to metals.", "A label such as N1 counts that element's sites, in the structure's order.", "Our list of phases has no other structure of this formula, so none was compared.", "Without a U, the gap in r²SCAN+rVV10 of a compound with moments on an open d shell can be several times too narrow.", "r²SCAN+rVV10 can choose the wrong magnetic order, or give one to a crystal that really has none."], "caution": "Some of these results are doubtful; see the notes after them.", "structure": {"cell": {"a": 8.921, "b": 9.02, "c": 9.305, "alpha": 88.82, "beta": 82.21, "gamma": 65.54}, "sites": [["N", "2i", 0.0197, 0.8127, 0.8552], ["N", "2i", 0.4864, 0.0162, 0.7406], ["H", "2i", 0.0151, 0.2328, 0.7425], ["H", "2i", 0.1684, 0.5867, 0.2055], ["H", "2i", 0.1636, 0.7239, 0.3449], ["H", "2i", 0.1388, 0.9082, 0.6073], ["H", "2i", 0.2066, 0.0657, 0.4111], ["H", "2i", 0.204, 0.3366, 0.0522], ["H", "2i", 0.2805, 0.2805, 0.6329], ["H", "2i", 0.2754, 0.4965, 0.8567], ["H", "2i", 0.2789, 0.1348, 0.2191], ["H", "2i", 0.3493, 0.4347, 0.4356], ["H", "2i", 0.3559, 0.6587, 0.6858], ["H", "2i", 0.363, 0.0457, 0.7756], ["H", "2i", 0.4295, 0.5684, 0.2337], ["Mn", "1a", 0, 0, 0], ["C", "2i", 0.0181, 0.7259, 0.7629], ["C", "2i", 0.1203, 0.714, 0.2427], ["C", "2i", 0.2655, 0.866, 0.5533], ["C", "2i", 0.3036, 0.954, 0.4413], ["C", "2i", 0.3346, 0.7602, 0.0883], ["C", "2i", 0.3325, 0.3122, 0.0132], ["C", "2i", 0.3685, 0.853, 0.9717], ["C", "2i", 0.3722, 0.3999, 0.9048], ["C", "2i", 0.3887, 0.7254, 0.5982], ["C", "2i", 0.4078, 0.2386, 0.5801], ["C", "2i", 0.4106, 0.1017, 0.1889], ["C", "2i", 0.4479, 0.3259, 0.4685], ["C", "2i", 0.4596, 0.637, 0.1464], ["C", "2i", 0.4594, 0.1868, 0.0778], ["C", "2i", 0.4677, 0.9002, 0.3737], ["O", "2i", 0.1684, 0.8071, 0.1344], ["O", "2i", 0.2498, 0.9668, 0.9171], ["S", "2i", 0.0113, 0.6101, 0.6358]], "relaxed_in": "r²SCAN+rVV10", "before_relaxation": {"source": "a measured one from the Crystallography Open Database", "space_group": "P-1", "cell": {"a": 9.02, "b": 9.307, "c": 9.409, "alpha": 87.42, "beta": 82.01, "gamma": 65.69}, "sites": [["N", "2i", 0.0139, 0.8211, 0.8507], ["N", "2i", 0.481, 0.0119, 0.7468], ["H", "2i", 0.0089, 0.2391, 0.7454], ["H", "2i", 0.1487, 0.6096, 0.2035], ["H", "2i", 0.1511, 0.7175, 0.3256], ["H", "2i", 0.1712, 0.8886, 0.5832], ["H", "2i", 0.2322, 0.0385, 0.401], ["H", "2i", 0.2353, 0.3375, 0.0415], ["H", "2i", 0.2935, 0.2612, 0.629], ["H", "2i", 0.304, 0.4798, 0.862], ["H", "2i", 0.3076, 0.1352, 0.213], ["H", "2i", 0.357, 0.4103, 0.4474], ["H", "2i", 0.3752, 0.6643, 0.6583], ["H", "2i", 0.3779, 0.0397, 0.7737], ["H", "2i", 0.4207, 0.5812, 0.2213], ["Mn", "1a", 0, 0, 0], ["C", "2i", 0.0141, 0.7348, 0.7668], ["C", "2i", 0.1088, 0.7163, 0.2377], ["C", "2i", 0.279, 0.8582, 0.5399], ["C", "2i", 0.3148, 0.948, 0.4309], ["C", "2i", 0.3272, 0.7595, 0.089], ["C", "2i", 0.3454, 0.3134, 0.0098], ["C", "2i", 0.363, 0.8511, 0.9743], ["C", "2i", 0.3859, 0.3975, 0.9026], ["C", "2i", 0.4008, 0.7243, 0.5853], ["C", "2i", 0.4016, 0.2315, 0.5869], ["C", "2i", 0.4196, 0.1048, 0.1858], ["C", "2i", 0.4396, 0.3202, 0.478], ["C", "2i", 0.4481, 0.6394, 0.1475], ["C", "2i", 0.468, 0.1891, 0.0744], ["C", "2i", 0.4756, 0.9012, 0.3669], ["O", "2i", 0.1616, 0.8067, 0.133], ["O", "2i", 0.247, 0.9653, 0.9195], ["S", "2i", 0.0091, 0.617, 0.6467]]}}, "values": {"formation_energy_eV_per_atom": -0.128, "energy_above_hull_meV_per_atom": 223, "cohesive_energy_eV_per_atom": 5.09, "band_gap_eV": 1.02, "gap_is_direct": false, "least_direct_gap_eV": 1.04, "density_g_per_cm3": 1.54, "volume_Å3_per_atom": 10.07, "magnetic_order": "ferromagnetic", "kind_of_order_is_decided_in_this_method": false, "net_moment_μB_per_formula_unit": 5.0, "covalent_groups_of_non_metals_per_formula_unit": {"CNS": 2, "C14H13NO2": 2}, "dimensions_of_bonding": 0, "is_polar": false, "nearest_neighbours_Å": {"N–H": 1.03, "H–C": 1.08, "N–C": 1.18, "C–O": 1.29, "C–C": 1.37, "C–S": 1.62, "N–Mn": 2.12}, "neighbours": {"N1": "1 C at 1.18 Å and 1 Mn at 2.12 Å (C–N–Mn 171°)", "N2": "1 H at 1.03 Å and 2 C at 1.32 and 1.40 Å (C–N–C 126°)", "H1, H2, H3, H4, H5, H6, H7, H8, H9, H10, H11 and H13": "1 C at 1.08 to 1.09 Å", "H12": "1 N at 1.03 Å, facing 1 O at 1.86 Å (N–H···O 134°)", "Mn": "2 N at 2.12 Å and 4 O (2 at 2.15 and 2 at 2.26 Å) [MnN₂O₄ octahedron, angles 74 to 106°]", "C1": "1 N at 1.18 Å and 1 S at 1.62 Å (N–C–S 179°)", "C2": "3 H at 1.09 Å and 1 O at 1.43 Å", "C3, C4, C6, C8, C9, C10, C12 and C13": "1 H at 1.08 Å and 2 C at 1.37 to 1.42 Å (C–C–C 119 to 121°)", "C5 and C7": "1 O at 1.29 to 1.37 Å and 2 C at 1.37 to 1.43 Å", "C11": "1 H at 1.08 Å, 1 N at 1.32 Å and 1 C at 1.40 Å (N–C–C 125°)", "C14": "3 C (1 at 1.40, 1 at 1.42 and 1 at 1.43 Å)", "C15": "2 C at 1.39 and 1.40 Å and 1 N at 1.40 Å", "O1": "2 C at 1.37 and 1.43 Å (118° apart) and 1 Mn at 2.26 Å", "O2": "1 C at 1.29 Å and 1 Mn at 2.15 Å (C–O–Mn 117°)", "S": "1 C at 1.62 Å"}, "lowest_mixture_of_other_formulas": [{"formula": "C", "share_of_atoms": 0.433}, {"formula": "NH3·H2O", "space_group": "Pbca", "share_of_atoms": 0.209, "formation_energy_eV_per_atom": -0.675}, {"formula": "(NH4)2S", "space_group": "Fm-3m", "share_of_atoms": 0.164, "formation_energy_eV_per_atom": -0.377, "structure_is_from": "OQMD"}, {"formula": "H2O", "space_group": "R-3", "share_of_atoms": 0.09, "formation_energy_eV_per_atom": -1.067, "structure_is_from": "the Materials Project"}, {"formula": "CH4", "space_group": "I-43m", "share_of_atoms": 0.075, "formation_energy_eV_per_atom": -0.258, "structure_is_from": "the Materials Project"}, {"formula": "MnS", "space_group": "F-43m", "share_of_atoms": 0.03, "formation_energy_eV_per_atom": -1.103, "structure_is_from": "the Materials Project"}], "energy_above_that_mixture_meV_per_atom": 223}, "measured": ["Measured at an unlisted temperature: a = 9.020 Å, b = 9.307 Å, c = 9.409 Å, α = 87.42°, β = 82.01° and γ = 65.69° (Shen et al., Acta Crystallographica E, 2011; COD 2229772). The relaxed volume is 5.3% smaller. In the measured cell, the relaxed fractional coordinates put every atom but H within 0.16 Å of its measured place, and every H within 0.34 Å. A measured place of H is often rough, above all where it was found with X-rays, which hardly see H and put it too near the atom that it is bonded to. One C atom's nearest N in the measured crystal lies at 1.15 Å, and in the relaxed one those two lie 1.18 Å apart. Either the calculation or the measurement may be at fault, since published coordinates are often much less sure than the cell."], "notes_on_the_results": {"notes": ["DFT reaches this structure both by itself and after a learned potential has taken the relaxation's first steps. No distortion of lower symmetry was looked for, except any that an order of spins or orbitals brings, so the crystal may be unstable against one.", "Another state ties with parallel spins, which are shown by convention.", "Its volume ends 5% smaller than in the measured structure from which it began. The calculation leaves out thermal and zero-point expansion.", "The strongest bonds, judged by their lengths, form separate MnC₃₀O₄N₄H₂₆S₂ groups, and the shortest contact between those is H–H at 2.35 Å. Between atoms other than H it is C–C at 3.22 Å.", "The formation energy is relative to N₂ molecules, H₂ molecules, antiferromagnetic δ-Mn (lower in r²SCAN+rVV10 than its usual form), graphite, O₂ molecules and orthorhombic S₈.", "The MnS in the mixture lies 13 meV per atom below its usual form, which is in space group Fm-3m (COD 9008675).", "The magnetic order is undecided, since the lowest states are too close to rank with confidence. The spins lie 8.9 Å or more apart and hardly couple, so they would be paramagnetic at all but the lowest temperatures.", "The band gap runs from the top of the valence bands at the zone-boundary point k = (0, 0, 0.5) in the majority spin to the bottom of the conduction bands at the zone-boundary point k = (0.5, 0, 0.5) in the other. The least direct gap within one spin lies at the zone-boundary point k = (0, 0, 0.5). Here k is in the reciprocal axes of the conventional cell."]}, "run_times": {"relaxation_and_ground_state": ["The learned potential PET-OMat, first guess at the structure, which DFT may not use (67 atoms): 30 s on 4 vCPUs (Intel Xeon).", "r²SCAN+rVV10 single point, 18 runs (spin-polarised): from 11 s (67 atoms, 24 k-points, light settings) to 1.9 min (67 atoms, 64 k-points) on 16 vCPUs, summing to 9.1 min.", "r²SCAN+rVV10 relaxation, 8 runs (spin-polarised): from 37 s (67 atoms, 64 k-points, 2 steps) to 2.9 min (67 atoms, 18 k-points, 18 steps) on 16 vCPUs, summing to 11 min.", "r²SCAN+rVV10 single point with band energies, 2 runs (67 atoms, 64 k-points, spin-polarised): 60 s (bands at 39 k-points) and 92 s (bands at 106 k-points) on 16 vCPUs (AMD EPYC).", "Together these used 6.0 vCPU-hours."]}}